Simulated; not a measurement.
{"material": "amorphous As₁₉Te₅₉Se₂₂", "family": "selector and phase-change alloys", "design": {"base": "Te", "second": "Se", "second_percent": 22, "third": "As", "third_percent": 19, "fourth": null, "fourth_percent": 0}, "nominal_atomic_percent": {"As": 19.0, "Se": 22.0, "Te": 59.0}, "method": "One cell of this glass. A learned potential (a NEP) made a melt of about 100 atoms at 1400 K. The DFT code then cooled it on r²SCAN+rVV10's own forces, from 1200 to 300 K at 14 K/ps under 0.3 GPa, at Γ, with large-core PAW datasets, a cutoff of 300 eV, a smearing of 0.15 eV, steps of 10 fs and a loose convergence of the electrons. It then relaxed the atoms and the volume at 0 K, with its usual datasets. One cell's values scatter about the glass's. The load was chosen to bring six trial glasses near their measured densities when a learned potential cooled them. So fast a quench leaves more disorder than a real glass has, and the composition may really crystallise or unmix. The DFT code calculated the cells in r²SCAN+rVV10 at Γ, without spin. A cell counts as relaxed if no force is over 0.15 eV/Å. A learned potential proposes how the ions follow a strain or a field, and directions in which it slides are pinned. That can leave one cell's modulus a fifth too high. The moduli are Voigt's averages, an upper bound. Neighbours are counted within 0.4 Å of the sum of their covalent radii but not across four-membered rings, and their means are over the atoms. The mean bond length averages each kind of bond's median. The formation energy is from the elements' crystals, in the same build and at the same cutoff but on their own k-meshes, with no correction. The electrons' responses are plain r²SCAN's. ε∞ and the Born charges are by perturbation theory, on a shifted 2×2×2 mesh. The spectrum is the DFT code's, of independent electrons on a 2×2×2 mesh, with the empty bands raised by HSE06's shift. Tauc's line is fitted where α is 100,000 to 400,000 per cm. The index is at 1550 nm, from that spectrum alone. The index leaves out the defects' absorption, below the Tauc gap or under 0.25 eV in r²SCAN. From that cut up to the foot of the range of Tauc's fit, or to 0.2 eV above the cut if that is higher, ε₂ is capped by a curve of Tauc's form, (1 − cut/E)², which is scaled to meet the spectrum there, so that ε₂ falls to zero with no step. That shape is a choice. The cut, and the share of ε₂ that the cap keeps, are the whole glass's. A nearly gapless cell's index can be a fifth from the others'. In plain r²SCAN this cell's gap is 0.85 eV at Γ, but 0.71 eV on the spectrum's mesh, so a gap at Γ overstates its band gap.", "check_against_measurements": "None of these values has been checked against measurements.", "atoms_in_the_cell": {"As": 18, "Se": 21, "Te": 57}, "density_g_per_cm3": 5.086, "youngs_modulus_gpa": null, "mean_coordination": 2.25, "mean_bond_length_angstrom": 2.624, "formation_energy_ev_per_atom": 0.084, "static_dielectric_constant": 17.802, "refractive_index": 3.523, "tauc_gap_ev": 0.988, "bulk_modulus_gpa": null, "shear_modulus_gpa": null, "electronic_dielectric_constant": 11.7, "hse06_gap_between_levels_at_gamma_ev": 1.23, "failures": [], "structure_relaxed_by_dft": {"cubic_cell_side_angstrom": 14.973, "positions_angstrom": {"As": [[6.668, 10.64, 6.181], [6.445, 8.433, 1.918], [14.239, 1.141, 2.851], [2.522, 1.533, 3.831], [8.836, 9.647, 5.442], [10.284, 11.467, 6.42], [12.918, 13.967, 0.2], [8.005, 2.353, 10.619], [11.625, 8.824, 14.8], [13.078, 6.985, 3.854], [13.261, 7.971, 11.973], [10.137, 0.314, 5.784], [7.221, 2.59, 1.616], [1.698, 11.328, 10.13], [14.69, 7.382, 8.706], [14.709, 1.502, 13.358], [11.375, 12.367, 9.694], [10.254, 11.116, 13.351]], "Se": [[1.522, 6.007, 7.821], [5.244, 3.909, 3.95], [2.45, 12.851, 4.235], [14.079, 10.607, 4.557], [9.733, 10.857, 8.742], [7.044, 14.168, 2.283], [12.345, 14.594, 6.438], [14.58, 14.084, 13.384], [13.455, 3.291, 5.397], [13.011, 2.092, 11.65], [3.875, 8.739, 10.028], [8.749, 13.335, 6.149], [11.928, 8.056, 9.99], [1.171, 2.293, 1.931], [0.417, 6.12, 4.017], [0.483, 7.47, 11.012], [4.566, 13.874, 14.14], [12.052, 11.382, 11.8], [0.638, 0.843, 5.115], [5.423, 8.793, 7.023], [9.054, 6.03, 10.403]], "Te": [[7.292, 13.416, 10.533], [8.826, 0.308, 9.256], [14.575, 13.596, 2.239], [5.611, 2.618, 7.759], [3.768, 12.88, 10.695], [4.115, 7.242, 2.402], [2.11, 10.696, 7.646], [4.52, 6.291, 9.693], [6.006, 10.291, 0.172], [12.374, 5.655, 12.821], [12.77, 6.529, 0.44], [9.009, 8.95, 12.441], [4.523, 13.997, 1.666], [9.593, 3.498, 2.211], [13.614, 10.577, 0.182], [8.395, 5.803, 3.068], [2.526, 8.097, 0.339], [12.713, 8.712, 5.737], [3.138, 10.437, 3.81], [12.677, 5.701, 9.037], [4.198, 1.867, 11.321], [1.65, 7.48, 5.718], [8.772, 11.468, 1.757], [3.891, 1.449, 13.982], [10.178, 9.031, 1.988], [5.862, 10.885, 3.675], [1.327, 13.238, 6.596], [3.626, 0.628, 7.318], [1.53, 1.54, 10.683], [7.991, 0.522, 0.205], [12.594, 0.933, 8.625], [0.011, 13.323, 9.574], [9.119, 8.006, 7.496], [0.836, 4.231, 11.105], [5.556, 6.764, 5.503], [13.443, 11.28, 8.508], [3.397, 6.522, 13.246], [8.546, 13.054, 13.016], [6.894, 9.727, 10.968], [4.898, 13.345, 8.252], [6.672, 5.717, 11.295], [6.879, 2.365, 5.406], [12.859, 1.686, 0.4], [6.301, 4.207, 14.69], [14.839, 9.516, 2.393], [10.52, 0.115, 3.183], [11.672, 5.044, 5.076], [14.262, 3.126, 7.838], [8.064, 5.718, 6.298], [9.385, 2.305, 12.963], [7.807, 6.487, 0.283], [3.016, 3.78, 5.095], [11.181, 0.348, 12.301], [11.132, 12.435, 3.019], [4.671, 9.342, 12.643], [9.689, 3.77, 9.251], [1.581, 4.375, 13.751]]}}, "notes_on_the_results": {"why_null": "Values of youngs_modulus_gpa, bulk_modulus_gpa and shear_modulus_gpa that aren't known to be sound are left out."}, "run_times": ["melt and quench on a learned NEP in LAMMPS, and an anneal on PET-MAD-S 1.6, of which only 4 hot melts are used here, 6 runs (96 to 104 atoms): 662 to 1,360 s each on 4 vCPUs (AMD EPYC, Intel Xeon).", "r²SCAN+rVV10 dynamics in the DFT code, for one of a quench's four stages, 16 runs (96 to 104 atoms): 182 to 322 s each on one H100.", "r²SCAN+rVV10 relaxation, 4 runs (96 to 104 atoms): 161 to 450 s each on 8 vCPUs (AMD EPYC).", "r²SCAN optical spectrum and HSE06 levels in the DFT code, 4 runs (96 to 104 atoms): 148 to 240 s each on 16 vCPUs (AMD EPYC, Intel Xeon).", "r²SCAN+rVV10 elastic constants in the DFT code, with the ions' moves proposed by the learned potential PET-MAD-S 1.6, 4 runs (96 to 104 atoms): 292 to 433 s each on 16 vCPUs (AMD EPYC, Intel Xeon).", "r²SCAN response to a field in the DFT code, 4 runs (96 to 104 atoms): 22 to 42 s each on one H100.", "r²SCAN+rVV10 force constants in the DFT code, along moves proposed by the learned potential PET-MAD-S 1.6, 4 runs (96 to 104 atoms): 167 to 233 s each on 16 vCPUs (AMD EPYC, Intel Xeon)."]}